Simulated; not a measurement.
{"formula": "Sr2ScO3F", "space_group": "P4/nmm", "property": "Seebeck coefficient against doping and temperature", "of": {"carriers": "electrons"}, "method": {"name": "Boltzmann equation at a constant relaxation time, on HSE06's bands with spin–orbit coupling, as our own script fitted them to its levels and r²SCAN's", "program": "The DFT code and BoltzTraP2 26.3.1", "known_error": "In our only tests with gaps over 1 eV in r²SCAN, on three oxides and TiCoSb, whose gaps reach 2.2 eV, it fell short of all 14 measured coefficients, typically by a third. Our checks add no k-points between the lines that a note describes, so a value can occasionally be off by several times what they show, above all where many bands cross near an edge, as in a supercell."}, "notes": ["Each mass is that of one parabolic band with as many electrons and the same conductivity or Seebeck coefficient.", "The values without an axis are for grains of all orientations side by side.", "While one sign of carrier conducts, the coefficient depends on how the relaxation time changes with energy, and not on its length. The second set of values has scattering in proportion to the density of states, which in doped crystals missed measurements by more, nearly always falling short, and sometimes had the wrong sign.", "The highest power factor is sought among the dopings of 10¹⁷ to 10²¹ per cm³ that give the coefficient the carriers' own sign, and leave the Fermi level within 0.5 eV of the gap.", "Doping only moves the Fermi level in the static crystal's bands, which is crude at 10²¹ per cm³. Phonon drag and polarons are left out, and whether the crystal can be so doped or so heated isn't calculated.", "The remaining notes are on the crystal's structure and ground state.", "The gap in r²SCAN is typically 20 to 30% too narrow, by our tests."], "caution": "Some of these results are doubtful; see the notes after them.", "values": {"net_doping_per_cm3": [1e+18, 1e+19, 1e+20, 1e+21], "seebeck_coefficient_microvolt_per_K": {"300 K": [-396, -206, -64, null], "600 K": [-486, -290, -118, null], "900 K": [-538, -342, -158, null]}, "seebeck_coefficient_with_scattering_by_density_of_states_microvolt_per_K": {"300 K": [-351, -164, -36, null], "600 K": [-436, -242, -78, null], "900 K": [-487, -291, -113, null]}, "seebeck_coefficient_by_axis_microvolt_per_K": {"a": {"300 K": [-396, -206, -65, null], "600 K": [-487, -292, -122, null], "900 K": [-543, -346, -165, null]}, "c": {"300 K": [-395, -205, -62, null], "600 K": [-482, -286, -110, null], "900 K": [-526, -329, -140, null]}}, "conductivity_over_relaxation_time_1e18_per_ohm_m_s": {"300 K": [0.059, 0.58, 5.4, null], "600 K": [0.056, 0.56, 5.2, null], "900 K": [0.053, 0.53, 5.0, null]}, "conductivity_over_relaxation_time_by_axis_1e18_per_ohm_m_s": {"a": {"300 K": [0.063, 0.63, 5.8, null], "600 K": [0.06, 0.6, 5.7, null], "900 K": [0.058, 0.58, 5.5, null]}, "c": {"300 K": [0.051, 0.5, 4.6, null], "600 K": [0.048, 0.47, 4.3, null], "900 K": [0.044, 0.43, 3.9, null]}}, "fermi_level_above_the_conduction_band_bottom_eV": {"300 K": [-0.05, 0.01, 0.16, null], "600 K": [-0.16, -0.04, 0.14, null], "900 K": [-0.3, -0.11, 0.12, null]}, "conductivity_mass_in_electron_masses": {"300 K": [0.48, 0.48, 0.52, null], "600 K": [0.5, 0.51, 0.54, null], "900 K": [0.53, 0.53, 0.56, null]}, "seebeck_mass_in_electron_masses": {"300 K": [0.47, 0.47, 0.47, null], "600 K": [0.47, 0.47, 0.48, null], "900 K": [0.47, 0.47, 0.47, null]}, "highest_power_factor_over_relaxation_time_1e10_W_per_m_K2_s": {"300 K": 2.8, "600 K": 7.4, "900 K": 13}, "doping_at_that_power_factor_per_cm3": {"300 K": 3e+19, "600 K": 7e+19, "900 K": 1e+20}, "seebeck_coefficient_at_that_power_factor_microvolt_per_K": {"300 K": -136, "600 K": -140, "900 K": -148}, "gap_of_these_bands_eV": 5.22}, "structure": {"origin_choice": 2, "cell": {"a": 4.044, "c": 12.876}, "sites": [["Sr", "2c", 0.25, 0.25, 0.104], ["Sr", "2c", 0.25, 0.25, 0.378], ["Sc", "2c", 0.25, 0.25, 0.7626], ["O", "2c", 0.25, 0.25, 0.9175], ["O", "4f", 0.75, 0.25, 0.2613], ["F", "2c", 0.25, 0.25, 0.5691]], "relaxed_in": "r²SCAN", "starting_structure": "a calculated one, made by putting other elements into a structure from the Materials Project or the Crystallography Open Database and relaxing it with the learned potential PET-OMat"}, "ground_state": {"method": "r²SCAN", "program": "dft", "energy_above_hull_meV_per_atom": 18, "magnetic_order": "none"}, "notes_on_the_results": {"notes": ["The bands are r²SCAN's, corrected by a fit to HSE06's own levels at 58 k-points. Near the edges the fit misses a point that is left out of it by about 6 meV, on average.", "The bands have a gap of 5.22 eV, against a gap of 4.29 eV in r²SCAN with spin–orbit coupling.", "The sums count the calculated bands' states within 1.2 eV of the band edges, with BoltzTraP2's limit on the Fermi function's argument (fd._FD_XMAX) set to 60. For the second set, our script finds the mean squared velocity at each energy in bins of 0.005 meV, on up to eight randomly shifted k-meshes.", "BoltzTraP2 interpolated the bands from 189 k-points that symmetry leaves distinct, and misses further points near the edges by about 1 meV. The crystal's lattice planes lie up to 12.9 Å apart, so each k-point near a band edge was put on a line of 12 across the zone, at right angles to those planes. As a check, the sums were repeated with lines of half as many, and with a Fourier series that is smoother from one line to the next, each time with other random shifts. That changes the given tables of Seebeck coefficients and conductivities by 4% or less, with a coefficient's size taken as at least 86 μV/K and at most 500.", "A null Seebeck coefficient at one doping is where the Fermi level would lie over 0.5 eV beyond the gap, which wasn't calculated."]}, "run_times": {"this_property": ["r²SCAN+SOC single point with band energies, 6 runs (14 atoms, 50 k-points): from 6 s (bands at 4 k-points) to 21 s (bands at 78 k-points) on 16 vCPUs (AMD EPYC), summing to 72 s.", "Gaussian-process model of a hybrid's correction to the bands, 4 runs: 1 to 2 s each on 4 vCPUs (AMD EPYC), summing to 5 s.", "HSE06+SOC single point with band energies, 3 runs (14 atoms, 16 k-points, light settings): from 63 s (bands at 16 k-points) to 89 s (bands at 20 k-points) on 16 vCPUs (AMD EPYC), summing to 3.7 min.", "r²SCAN+SOC single point with band energies (14 atoms, 50 k-points, bands at 116 k-points): 58 s on 16 vCPUs (Intel Xeon).", "BoltzTraP2, band interpolation and Boltzmann transport, 3 runs (14 atoms, 14 bands): from 43 s (117 irreducible k-points) to 47 s (189 irreducible k-points) on 4 vCPUs (Intel Xeon), summing to 2.2 min.", "Together these used 1.7 vCPU-hours."]}}